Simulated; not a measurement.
{"material": "amorphous La₅₀Nb₂₅Ta₂₅ oxide", "family": "optical oxide films and glasses", "design": {"base": "La", "second": "Nb", "second_percent": 25, "third": "Ta", "third_percent": 25, "fourth": null, "fourth_percent": 0}, "nominal_atomic_percent": {"La": 16.67, "Nb": 8.33, "O": 66.67, "Ta": 8.33}, "method": "One cell of this glass, which learned potentials quenched from the melt and DFT then relaxed. One cell's values scatter about the glass's. Springs kept the hot anions from pairing. So fast a quench leaves more disorder than a real glass has, and the composition may really crystallise or unmix. VASP then calculated the cells in r²SCAN+rVV10 at one k-point, without spin. A cell counts as relaxed if no force is over 0.15 eV/Å. A learned potential proposes how the ions follow a strain or a field, and directions in which it slides are pinned. That can leave one cell's modulus a fifth too high. The moduli are Voigt's averages, an upper bound. Neighbours are counted within 1.32 times the cation's usual distance to its three nearest anions, and their means are over the cations. The mean bond length averages each kind of bond's median. The formation energy is from the elements' crystals and molecules, whose runs had their own cutoff and k-meshes, with no correction. The electrons' responses are plain r²SCAN's. The spectrum is of independent electrons on a finer mesh, with the empty bands raised by HSE06's shift. Tauc's line is fitted where α is 30,000 to 200,000 per cm, and no gap is given where it ends well below the cells' lowest transitions. The index is at 633 nm, from ε∞ in a finite field, with that spectrum's dispersion.", "check_against_measurements": {"summary": "Against measurements on dense films and bulk glasses of oxides and oxynitrides, this method's mean error, and its root-mean-square error in a change, were: density 1% low and 5% (45 cases); Young's modulus 18% low and 21% (29 cases); index 1% high and 3% (34 cases); dielectric constant κ 3% low and 37% (76 cases); Tauc gap 13% low and 23% (31 cases, and 1 with no value). Over amorphous materials of all sorts, they were 1% high and 2% for 50 bond lengths, and 1% high and 13% for 53 coordination numbers. No formation energy or thermal conductivity was compared.", "properties": {"density": {"bar": "met", "least_change_taken_as_resolved": "12%"}, "Young's modulus": {"bar": "missed, with an error in a change of 21% (23% among films), against a bar of 11% and 64% for predicting no change", "least_change_taken_as_resolved": "26%"}, "refractive index": {"bar": "missed, with an error in a change of 4.1% among films, against a bar of 3.5% and 19% for predicting no change", "least_change_taken_as_resolved": "7%"}, "dielectric constant κ": {"bar": "missed, with an error in a change of 37% (45% among films), against a bar of 15% and 90% for predicting no change", "least_change_taken_as_resolved": "57%"}, "Tauc gap": {"bar": "missed, with an error in a change of 23%, against a bar of 9% and 39% for predicting no change", "least_change_taken_as_resolved": "26%"}, "mean bond length": {"bar": "missed, with an error in a change of 2.7% among films, against a bar of 2% and 22% for predicting no change", "least_change_taken_as_resolved": "4%"}, "mean coordination number": {"bar": "missed, with an error in a change of 13% (15% among films), against a bar of 10% and 69% for predicting no change", "least_change_taken_as_resolved": "17%"}}}, "known_limit": "In the comparison with measurements, five of nine films with much La or Zr had a calculated κ of 1.6 to 1.8 times the measured one, though two of LaLuO₃ had a third too little. So a rise in κ that comes from adding either may not be real.", "atoms_in_the_cell": {"La": 16, "Nb": 8, "O": 64, "Ta": 8}, "density_g_per_cm3": 6.393, "youngs_modulus_gpa": 89.0, "mean_coordination": 6.625, "mean_bond_length_angstrom": 2.3, "formation_energy_ev_per_atom": -3.417, "static_dielectric_constant": 19.967, "refractive_index": 2.081, "tauc_gap_ev": 4.939, "bulk_modulus_gpa": 81.222, "shear_modulus_gpa": 33.779, "electronic_dielectric_constant": 4.178, "hse06_gap_between_levels_at_gamma_ev": 4.528, "failures": [], "structure_from_the_learned_potential": {"cubic_cell_side_angstrom": 11.311, "positions_angstrom": {"La": [[4.237, 6.098, 1.95], [2.557, 10.971, 6.515], [0.173, 6.278, 3.448], [8.374, 5.579, 1.467], [0.478, 4.359, 6.504], [7.986, 3.073, 6.959], [5.87, 5.805, 8.531], [8.16, 1.884, 3.084], [9.239, 10.993, 0.084], [5.868, 8.493, 5.787], [0.447, 2.86, 1.594], [0.325, 8.938, 9.058], [0.179, 1.439, 8.999], [3.01, 3.626, 10.248], [5.598, 10.282, 1.722], [5.542, 0.379, 9.335]], "Nb": [[4.244, 2.937, 7.092], [9.215, 10.238, 6.568], [2.745, 7.568, 6.716], [8.499, 2.868, 10.261], [11.119, 5.113, 9.994], [2.878, 3.463, 3.921], [5.622, 3.084, 1.004], [6.214, 5.038, 4.696]], "O": [[5.948, 1.823, 7.461], [7.209, 1.649, 5.139], [9.205, 9.021, 10.019], [5.806, 4.134, 6.371], [4.381, 8.267, 0.88], [9.811, 0.018, 5.211], [3.421, 1.825, 8.31], [4.227, 1.472, 5.487], [2.587, 2.055, 2.888], [5.268, 2.536, 10.591], [7.493, 5.951, 6.158], [0.825, 3.197, 4.376], [9.869, 2.738, 5.549], [10.191, 6.068, 5.431], [3.555, 8.828, 5.547], [2.236, 4.976, 2.999], [1.001, 4.556, 0.003], [6.095, 4.967, 1.39], [7.763, 1.152, 10.02], [7.763, 3.102, 0.826], [9.904, 5.606, 8.022], [10.122, 1.977, 11.129], [9.483, 4.703, 10.786], [8.366, 8.908, 4.93], [10.4, 4.646, 2.287], [5.891, 1.574, 2.08], [4.744, 4.108, 3.836], [0.047, 6.874, 10.12], [1.34, 8.376, 3.141], [4.92, 10.654, 7.109], [5.327, 8.289, 9.448], [4.076, 11.067, 11.11], [5.759, 10.532, 4.387], [2.707, 7.508, 8.681], [7.981, 10.824, 2.285], [0.807, 1.496, 6.568], [5.662, 6.679, 4.056], [1.81, 10.856, 1.564], [2.17, 8.996, 10.799], [10.159, 10.944, 7.973], [1.076, 11.138, 4.447], [1.43, 8.986, 6.958], [1.785, 1.634, 10.911], [2.854, 3.626, 5.932], [7.388, 6.863, 10.785], [7.608, 4.323, 3.757], [7.447, 10.705, 6.854], [10.336, 9.897, 2.316], [7.004, 8.407, 2.361], [1.701, 6.282, 5.855], [9.611, 2.756, 8.621], [9.505, 7.427, 2.651], [6.851, 9.989, 10.883], [3.839, 6.076, 10.757], [7.337, 3.95, 9.14], [3.856, 3.747, 1.161], [2.034, 10.941, 8.953], [0.893, 4.009, 8.759], [4.612, 6.875, 6.868], [0.113, 10.784, 10.646], [4.092, 4.366, 8.331], [10.527, 1.431, 3.01], [9.967, 8.455, 7.029], [7.558, 7.747, 8.028]], "Ta": [[8.573, 9.037, 3.056], [9.133, 6.743, 6.805], [2.175, 11.029, 10.89], [7.441, 8.421, 9.879], [3.724, 7.907, 10.403], [5.824, 0.483, 5.775], [0.797, 10.09, 2.892], [11.156, 1.542, 4.881]]}}, "structure_relaxed_by_dft": {"cubic_cell_side_angstrom": 11.219, "positions_angstrom": {"La": [[4.202, 6.069, 1.974], [2.504, 10.859, 6.496], [0.228, 6.193, 3.391], [8.288, 5.623, 1.493], [0.364, 4.3, 6.415], [7.953, 2.629, 7.097], [5.974, 5.754, 8.444], [8.171, 1.952, 3.091], [9.193, 10.937, 0.122], [5.796, 8.373, 5.751], [0.528, 2.833, 1.604], [0.339, 8.844, 9.039], [0.265, 1.478, 8.948], [2.968, 3.696, 10.146], [5.56, 10.212, 1.751], [5.505, 0.295, 9.237]], "Nb": [[4.197, 2.952, 7.053], [9.112, 10.185, 6.562], [2.678, 7.476, 6.648], [8.442, 2.909, 10.27], [10.916, 4.981, 9.764], [2.926, 3.362, 3.913], [5.502, 3.015, 1.045], [6.214, 4.983, 4.702]], "O": [[5.784, 1.733, 7.384], [7.067, 1.647, 5.038], [9.175, 8.931, 10.028], [5.92, 4.036, 6.374], [4.36, 8.209, 0.931], [9.721, 11.157, 5.127], [3.283, 1.885, 8.237], [4.115, 1.485, 5.381], [2.585, 1.941, 2.913], [5.225, 2.461, 10.528], [7.309, 6.127, 6.08], [0.817, 3.114, 4.322], [9.714, 2.623, 5.455], [10.052, 6.04, 5.285], [3.461, 8.705, 5.457], [2.244, 4.884, 3.005], [0.866, 4.438, 11.133], [6.034, 4.882, 1.363], [7.813, 1.239, 9.601], [7.668, 2.984, 0.84], [9.761, 5.65, 7.883], [10.026, 1.961, 11.092], [9.306, 4.731, 10.749], [8.307, 8.744, 4.973], [10.293, 4.564, 2.277], [5.823, 1.517, 2.119], [4.78, 3.985, 3.824], [0.042, 6.722, 9.902], [1.404, 8.276, 3.08], [4.849, 10.513, 6.994], [5.281, 8.39, 9.392], [4.092, 10.939, 11.035], [5.653, 10.386, 4.286], [2.677, 7.517, 8.635], [7.958, 10.753, 2.343], [0.782, 1.483, 6.538], [5.553, 6.585, 4.017], [1.899, 10.783, 1.603], [2.129, 8.911, 10.799], [10.015, 10.996, 7.936], [1.07, 10.994, 4.455], [1.362, 8.899, 6.913], [1.826, 1.641, 10.857], [2.82, 3.648, 5.894], [7.257, 6.805, 10.637], [7.609, 4.361, 3.709], [7.366, 10.791, 6.793], [10.29, 9.776, 2.253], [7.02, 8.294, 2.313], [1.609, 6.21, 5.778], [9.786, 3.081, 8.689], [9.489, 7.377, 2.646], [6.866, 10.033, 10.802], [3.829, 6.042, 10.685], [7.303, 3.902, 9.041], [3.746, 3.686, 1.192], [2.077, 10.836, 8.902], [1.019, 4.052, 8.584], [4.529, 6.778, 6.84], [0.149, 10.731, 10.598], [4.162, 4.367, 8.283], [10.5, 1.32, 2.941], [9.93, 8.449, 7.024], [7.484, 7.879, 7.935]], "Ta": [[8.541, 8.974, 3.08], [9.04, 6.796, 6.632], [2.189, 10.947, 10.849], [7.384, 8.416, 9.808], [3.703, 7.879, 10.335], [5.699, 0.464, 5.648], [0.83, 9.984, 2.865], [11.091, 1.473, 4.819]]}}, "run_times": ["melt and quench on the learned potential PET-MAD-S 1.6 (with VASP's single points, to correct its pressure), 6 runs (96 atoms): 4,579 to 12,215 s each on 4 vCPUs (AMD EPYC, Intel Xeon).", "r²SCAN+rVV10 relaxation in VASP, 6 runs (96 atoms): 1,414 to 3,035 s each on 16 vCPUs (AMD EPYC, Intel Xeon).", "r²SCAN response to a field in VASP, 4 runs (96 atoms): 3,461 to 5,443 s each on 16 vCPUs (AMD EPYC, Intel Xeon).", "r²SCAN+rVV10 force constants in VASP, 4 runs (96 atoms): 636 to 1,487 s each on 16 vCPUs (AMD EPYC, Intel Xeon).", "r²SCAN+rVV10 elastic constants in VASP, 6 runs (96 atoms): 1,183 to 3,279 s each on 16 vCPUs (AMD EPYC, Intel Xeon).", "HSE06 levels in VASP, 4 runs (96 atoms): 460 to 683 s each on 16 vCPUs (AMD EPYC).", "r²SCAN optical spectrum in VASP, 4 runs (96 atoms): 1,153 to 1,601 s each on 16 vCPUs (AMD EPYC).", "r²SCAN response to a field in VASP (again, by damped steps, as the Born charges had missed their sum rule) (96 atoms): 5,849 s on 16 vCPUs (AMD EPYC)."]}